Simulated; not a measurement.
{"formula": "Ti2Mn3Fe", "space_group": "R-3m", "property": "a calculation that gave no result", "of": {"calculation": "magnetocrystalline anisotropy", "settings": {"functional": "r2SCAN", "self-consistent": false}}, "method": {"name": "magnetocrystalline anisotropy, for the crystal as relaxed in r²SCAN", "program": "dft"}, "notes": ["The remaining notes are on the crystal's structure and ground state.", "r²SCAN puts the magnetic metals Cr, Fe and Co too low in energy beside many of their compounds, so one that has been made can seem unstable, most of all where that element is among its competing phases.", "r²SCAN can give a metal moments that are too large, or that the real one lacks, and can choose the wrong order."], "structure": {"cell": {"a": 4.867, "c": 11.624}, "sites": [["Ti", "6c", 0, 0, 0.375], ["Mn", "9d", 0.5, 0, 0.5], ["Fe", "3a", 0, 0, 0]], "relaxed_in": "r²SCAN", "starting_structure": "a calculated one from the Alexandria database"}, "ground_state": {"method": "r²SCAN", "program": "dft", "energy_above_hull_meV_per_atom": 30, "magnetic_order": "ferrimagnetic"}, "notes_on_the_results": {"notes": ["The anisotropy is not settled, since the spins' response to spin–orbit coupling comes out unstable. An unstable response may be the method's fault, or the calculated collinear order may be no minimum."]}, "run_times": {"this_calculation": ["r²SCAN single point with force-theorem magnetic anisotropy, stopped by an error, 3 runs (6 atoms, 8×8×8 k-mesh, spin-polarised): 17 to 35 s each on 16 vCPUs (AMD EPYC), summing to 70 s."]}}